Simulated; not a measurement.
{"material": "amorphous Sn₀.₈Dy₀.₂O₁.₉ on GaN", "family": "amorphous insulators on GaN and silicon carbide", "design": {"channel": "GaN", "host": "Sn", "guest": "Dy", "share": 0.2, "nitrogen": 0}, "what": "one periodic stack of amorphous Sn₀.₈Dy₀.₂O₁.₉ and GaN(0001), with two interfaces", "formula": "Dy8Ga120Sn32H18N120O85", "method": "Quenched from the melt with the learned potential PET-MAD, and partly relaxed in r²SCAN (our DFT code) with the channel's inner planes held. The barriers use this stack's line-up, HSE06 edges for the channel, and dielectric-dependent PBE0 edges for the vibrating glass. The channel is two mirrored halves, whose backs are capped with hydrogen and face each other across a gap.", "check_against_measurements": {"summary": "Barriers for holes were compared with 18 photoemission values from three groups, mostly of simple oxides on GaN. A change of insulator within one group's values was 0.63 eV off, against 1.03 eV for predicting no change, but among the metal oxides alone it was hardly better than predicting no change. Barriers for electrons failed the same check (1.6 eV off, no better than no change), and oxynitrides, the interface's own dipole and the other properties are unchecked.", "properties": {"barrier for holes": {"bar": "missed, with an error in a change of 0.63 eV, where 0.5 was allowed and predicting no change gives 1.03", "least_change_taken_as_resolved": "0.65 eV"}}, "failed": {"barrier for electrons": "an error in a change of 1.63 eV, against a bar of 0.50 and 1.60 for predicting no change"}}, "known_limit": "Against 12 measured cases on GaN and SiC, ten of this method's conduction edges were within about 0.8 eV, as often high as low. MgO's was about 3 eV too low, and that of an oxide of Al and Ti 1.5 eV too high. So a change in the barrier for electrons between insulators was no better than predicting none. Where our DFT code holds a lanthanide's 4f shell in the core, it uses pslibrary's PAW files with an added f projector. That projector was set by agreement with VASP, so a repeat in VASP isn't wholly independent.", "caveats": ["The learned potential treated Dy as Y. DFT has Dy with its 4f shell in the core, so the edges leave out any 4f levels.", "By our own rule, a cell is partly crystallised if its cations' strongest Bragg peak is over half a perfect crystal's. Glassy ones have 0.15 to 0.4 of it, and some lie between.", "The hybrid's gaps of these glasses can miss those of real films by about 2 eV either way. Silica's is 9.9 eV against a measured 8.9 (Afanas'ev and Stesmans, 2000), and MgO's barriers on GaN are 2.3 eV for holes and 0.1 for electrons, against a measured 1.2 and 2.8 (Supardan and colleagues, 2019)."], "quench_ps": 13.8, "partly_crystallised": false, "strongest_bragg_peak_of_the_cations": 0.214, "barriers_ev": {"electrons": -0.763, "holes": 1.08}, "r2scan_gap_at_one_k_point_ev": 1.526, "largest_force_left_ev_angstrom": 0.509, "structure_from_learned_potential": {"lattice_angstrom": [[9.567, 5.524, 0.0], [-9.567, 5.524, 0.0], [0.0, 0.0, 46.938]], "sites_fractional": [["Ga", 0.0058, 0.5005, 0.5981], ["Ga", 0.169, 0.8333, 0.5959], ["Ga", 0.0072, 0.0016, 0.6009], ["Ga", 0.1648, 0.3297, 0.5972], ["Ga", 0.3376, 0.6668, 0.5996], ["Ga", 0.336, 0.1672, 0.5974], ["Ga", 0.5033, 0.4988, 0.5971], ["Ga", 0.6707, 0.83, 0.5974], ["Ga", 0.4999, 0.9969, 0.5987], ["Ga", 0.673, 0.3301, 0.5991], ["Ga", 0.8392, 0.6632, 0.5969], ["Ga", 0.8329, 0.1636, 0.5974], ["N", 0.171, 0.6661, 0.584], ["N", 0.3356, 0.0007, 0.5836], ["N", 0.1689, 0.1666, 0.5836], ["N", 0.3347, 0.498, 0.5848], ["N", 0.5033, 0.8295, 0.5842], ["N", 0.5062, 0.3332, 0.5847], ["N", 0.6711, 0.6636, 0.584], ["N", 0.8385, 0.9977, 0.5848], ["N", 0.667, 0.1624, 0.5837], ["N", 0.8389, 0.4982, 0.5838], ["N", 0.0009, 0.8331, 0.5842], ["N", 0.9996, 0.3321, 0.5841], ["Ga", 0.1674, 0.6662, 0.5427], ["Ga", 0.3343, 0.0005, 0.5425], ["Ga", 0.1664, 0.1661, 0.5427], ["Ga", 0.3333, 0.5001, 0.543], ["Ga", 0.5002, 0.8327, 0.543], ["Ga", 0.5012, 0.3331, 0.543], ["Ga", 0.6673, 0.6665, 0.5425], ["Ga", 0.8347, 0.9996, 0.5432], ["Ga", 0.6664, 0.1659, 0.5428], ["Ga", 0.8339, 0.4993, 0.5426], ["Ga", 0.9999, 0.8341, 0.5427], ["Ga", 0.9996, 0.3332, 0.5426], ["N", 0.0, 0.5, 0.5288], ["N", 0.1667, 0.8333, 0.5288], ["N", 0.0, 0.0, 0.5288], ["N", 0.1667, 0.3333, 0.5288], ["N", 0.3333, 0.6667, 0.5288], ["N", 0.3333, 0.1667, 0.5288], ["N", 0.5, 0.5, 0.5288], ["N", 0.6667, 0.8333, 0.5288], ["N", 0.5, 0.0, 0.5288], ["N", 0.6667, 0.3333, 0.5288], ["N", 0.8333, 0.6667, 0.5288], ["N", 0.8333, 0.1667, 0.5288], ["Ga", 0.0, 0.5, 0.4871], ["Ga", 0.1667, 0.8333, 0.4871], ["Ga", 0.0, 0.0, 0.4871], ["Ga", 0.1667, 0.3333, 0.4871], ["Ga", 0.3333, 0.6667, 0.4871], ["Ga", 0.3333, 0.1667, 0.4871], ["Ga", 0.5, 0.5, 0.4871], ["Ga", 0.6667, 0.8333, 0.4871], ["Ga", 0.5, 0.0, 0.4871], ["Ga", 0.6667, 0.3333, 0.4871], ["Ga", 0.8333, 0.6667, 0.4871], ["Ga", 0.8333, 0.1667, 0.4871], ["N", 0.1667, 0.6667, 0.4735], ["N", 0.3333, 1.0, 0.4735], ["N", 0.1667, 0.1667, 0.4735], ["N", 0.3333, 0.5, 0.4735], ["N", 0.5, 0.8333, 0.4735], ["N", 0.5, 0.3333, 0.4735], ["N", 0.6667, 0.6667, 0.4735], ["N", 0.8333, 1.0, 0.4735], ["N", 0.6667, 0.1667, 0.4735], ["N", 0.8333, 0.5, 0.4735], ["N", 0.0, 0.8333, 0.4735], ["N", 1.0, 0.3333, 0.4735], ["Ga", 0.1667, 0.6667, 0.4318], ["Ga", 0.3333, 1.0, 0.4318], ["Ga", 0.1667, 0.1667, 0.4318], ["Ga", 0.3333, 0.5, 0.4318], ["Ga", 0.5, 0.8333, 0.4318], ["Ga", 0.5, 0.3333, 0.4318], ["Ga", 0.6667, 0.6667, 0.4318], ["Ga", 0.8333, 1.0, 0.4318], ["Ga", 0.6667, 0.1667, 0.4318], ["Ga", 0.8333, 0.5, 0.4318], ["Ga", 0.0, 0.8333, 0.4318], ["Ga", 1.0, 0.3333, 0.4318], ["N", 0.0, 0.5, 0.4181], ["N", 0.1667, 0.8333, 0.4181], ["N", 0.0, 0.0, 0.4181], ["N", 0.1667, 0.3333, 0.4181], ["N", 0.3333, 0.6667, 0.4181], ["N", 0.3333, 0.1667, 0.4181], ["N", 0.5, 0.5, 0.4181], ["N", 0.6667, 0.8333, 0.4181], ["N", 0.5, 0.0, 0.4181], ["N", 0.6667, 0.3333, 0.4181], ["N", 0.8333, 0.6667, 0.4181], ["N", 0.8333, 0.1667, 0.4181], ["Ga", 0.0, 0.5, 0.3764], ["Ga", 0.1667, 0.8333, 0.3764], ["Ga", 0.0, 0.0, 0.3764], ["Ga", 0.1667, 0.3333, 0.3764], ["Ga", 0.3333, 0.6667, 0.3764], ["Ga", 0.3333, 0.1667, 0.3764], ["Ga", 0.5, 0.5, 0.3764], ["Ga", 0.6667, 0.8333, 0.3764], ["Ga", 0.5, 0.0, 0.3764], ["Ga", 0.6667, 0.3333, 0.3764], ["Ga", 0.8333, 0.6667, 0.3764], ["Ga", 0.8333, 0.1667, 0.3764], ["N", 0.1667, 0.6667, 0.3628], ["N", 0.3333, 1.0, 0.3628], ["N", 0.1667, 0.1667, 0.3628], ["N", 0.3333, 0.5, 0.3628], ["N", 0.5, 0.8333, 0.3628], ["N", 0.5, 0.3333, 0.3628], ["N", 0.6667, 0.6667, 0.3628], ["N", 0.8333, 1.0, 0.3628], ["N", 0.6667, 0.1667, 0.3628], ["N", 0.8333, 0.5, 0.3628], ["N", 0.0, 0.8333, 0.3628], ["N", 1.0, 0.3333, 0.3628], ["H", 0.3333, 1.0, 0.3411], ["H", 0.1667, 0.1667, 0.3411], ["H", 0.3333, 0.5, 0.3411], ["H", 0.5, 0.8333, 0.3411], ["H", 0.6667, 0.6667, 0.3411], ["H", 0.6667, 0.1667, 0.3411], ["H", 0.8333, 0.5, 0.3411], ["H", 0.0, 0.8333, 0.3411], ["H", 1.0, 0.3333, 0.3411], ["Ga", 0.9951, 0.4992, 0.0021], ["Ga", 0.1624, 0.8373, 0.0003], ["Ga", 0.9915, 0.9979, 0.9995], ["Ga", 0.1615, 0.3334, 0.001], ["Ga", 0.3299, 0.6627, 0.001], ["Ga", 0.3361, 0.1882, 0.0008], ["Ga", 0.4851, 0.4845, 0.0001], ["Ga", 0.6587, 0.83, 0.9998], ["Ga", 0.4919, 0.996, 0.9983], ["Ga", 0.6675, 0.3366, 0.9996], ["Ga", 0.8287, 0.6645, 0.0005], ["Ga", 0.8266, 0.1619, 0.0007], ["N", 0.1645, 0.6701, 0.0132], ["N", 0.3303, 0.0094, 0.0118], ["N", 0.1594, 0.1637, 0.0132], ["N", 0.327, 0.496, 0.0155], ["N", 0.4947, 0.8329, 0.0141], ["N", 0.5047, 0.3338, 0.0163], ["N", 0.6559, 0.659, 0.0117], ["N", 0.8262, 0.9954, 0.0141], ["N", 0.6597, 0.1636, 0.0124], ["N", 0.8308, 0.5019, 0.0151], ["N", 0.9942, 0.8334, 0.0138], ["N", 0.993, 0.33, 0.0147], ["Ga", 0.1668, 0.6672, 0.0551], ["Ga", 0.3338, 0.002, 0.0544], ["Ga", 0.1656, 0.1659, 0.0551], ["Ga", 0.3329, 0.4995, 0.0559], ["Ga", 0.4996, 0.8337, 0.0552], ["Ga", 0.5011, 0.3335, 0.0564], ["Ga", 0.6647, 0.6652, 0.0544], ["Ga", 0.8326, 0.9994, 0.0553], ["Ga", 0.6653, 0.1664, 0.0545], ["Ga", 0.8325, 0.5, 0.0558], ["Ga", 0.9993, 0.8334, 0.0552], ["Ga", 0.9992, 0.3327, 0.0556], ["N", 0.0, 0.5, 0.069], ["N", 0.1667, 0.8333, 0.069], ["N", 0.0, 0.0, 0.069], ["N", 0.1667, 0.3333, 0.069], ["N", 0.3333, 0.6667, 0.069], ["N", 0.3333, 0.1667, 0.069], ["N", 0.5, 0.5, 0.069], ["N", 0.6667, 0.8333, 0.069], ["N", 0.5, 0.0, 0.069], ["N", 0.6667, 0.3333, 0.069], ["N", 0.8333, 0.6667, 0.069], ["N", 0.8333, 0.1667, 0.069], ["Ga", 0.0, 0.5, 0.1107], ["Ga", 0.1667, 0.8333, 0.1107], ["Ga", 0.0, 0.0, 0.1107], ["Ga", 0.1667, 0.3333, 0.1107], ["Ga", 0.3333, 0.6667, 0.1107], ["Ga", 0.3333, 0.1667, 0.1107], ["Ga", 0.5, 0.5, 0.1107], ["Ga", 0.6667, 0.8333, 0.1107], ["Ga", 0.5, 0.0, 0.1107], ["Ga", 0.6667, 0.3333, 0.1107], ["Ga", 0.8333, 0.6667, 0.1107], ["Ga", 0.8333, 0.1667, 0.1107], ["N", 0.1667, 0.6667, 0.1243], ["N", 0.3333, 1.0, 0.1243], ["N", 0.1667, 0.1667, 0.1243], ["N", 0.3333, 0.5, 0.1243], ["N", 0.5, 0.8333, 0.1243], ["N", 0.5, 0.3333, 0.1243], ["N", 0.6667, 0.6667, 0.1243], ["N", 0.8333, 1.0, 0.1243], ["N", 0.6667, 0.1667, 0.1243], ["N", 0.8333, 0.5, 0.1243], ["N", 0.0, 0.8333, 0.1243], ["N", 1.0, 0.3333, 0.1243], ["Ga", 0.1667, 0.6667, 0.166], ["Ga", 0.3333, 1.0, 0.166], ["Ga", 0.1667, 0.1667, 0.166], ["Ga", 0.3333, 0.5, 0.166], ["Ga", 0.5, 0.8333, 0.166], ["Ga", 0.5, 0.3333, 0.166], ["Ga", 0.6667, 0.6667, 0.166], ["Ga", 0.8333, 1.0, 0.166], ["Ga", 0.6667, 0.1667, 0.166], ["Ga", 0.8333, 0.5, 0.166], ["Ga", 0.0, 0.8333, 0.166], ["Ga", 1.0, 0.3333, 0.166], ["N", 0.0, 0.5, 0.1796], ["N", 0.1667, 0.8333, 0.1796], ["N", 0.0, 0.0, 0.1796], ["N", 0.1667, 0.3333, 0.1796], ["N", 0.3333, 0.6667, 0.1796], ["N", 0.3333, 0.1667, 0.1796], ["N", 0.5, 0.5, 0.1796], ["N", 0.6667, 0.8333, 0.1796], ["N", 0.5, 0.0, 0.1796], ["N", 0.6667, 0.3333, 0.1796], ["N", 0.8333, 0.6667, 0.1796], ["N", 0.8333, 0.1667, 0.1796], ["Ga", 0.0, 0.5, 0.2213], ["Ga", 0.1667, 0.8333, 0.2213], ["Ga", 0.0, 0.0, 0.2213], ["Ga", 0.1667, 0.3333, 0.2213], ["Ga", 0.3333, 0.6667, 0.2213], ["Ga", 0.3333, 0.1667, 0.2213], ["Ga", 0.5, 0.5, 0.2213], ["Ga", 0.6667, 0.8333, 0.2213], ["Ga", 0.5, 0.0, 0.2213], ["Ga", 0.6667, 0.3333, 0.2213], ["Ga", 0.8333, 0.6667, 0.2213], ["Ga", 0.8333, 0.1667, 0.2213], ["N", 0.1667, 0.6667, 0.235], ["N", 0.3333, 1.0, 0.235], ["N", 0.1667, 0.1667, 0.235], ["N", 0.3333, 0.5, 0.235], ["N", 0.5, 0.8333, 0.235], ["N", 0.5, 0.3333, 0.235], ["N", 0.6667, 0.6667, 0.235], ["N", 0.8333, 1.0, 0.235], ["N", 0.6667, 0.1667, 0.235], ["N", 0.8333, 0.5, 0.235], ["N", 0.0, 0.8333, 0.235], ["N", 1.0, 0.3333, 0.235], ["H", 0.3333, 1.0, 0.2567], ["H", 0.1667, 0.1667, 0.2567], ["H", 0.3333, 0.5, 0.2567], ["H", 0.5, 0.8333, 0.2567], ["H", 0.6667, 0.6667, 0.2567], ["H", 0.6667, 0.1667, 0.2567], ["H", 0.8333, 0.5, 0.2567], ["H", 0.0, 0.8333, 0.2567], ["H", 1.0, 0.3333, 0.2567], ["Sn", 0.7789, 0.1912, 0.7196], ["O", 0.7031, 0.4798, 0.8996], ["Sn", 0.805, 0.5015, 0.9374], ["O", 0.9143, 0.4357, 0.9135], ["Sn", 0.3272, 0.8328, 0.8283], ["O", 0.667, 0.46, 0.6815], ["O", 0.0903, 0.4801, 0.7449], ["Dy", 0.4351, 0.9046, 0.7205], ["O", 0.3382, 0.6227, 0.9639], ["O", 0.5896, 0.1134, 0.6949], ["O", 0.7414, 0.8372, 0.7476], ["O", 0.5622, 0.8375, 0.6997], ["Sn", 0.4699, 0.7527, 0.9346], ["Sn", 0.9868, 0.844, 0.9353], ["Sn", 0.5487, 0.271, 0.6994], ["Sn", 0.2426, 0.5009, 0.7188], ["Sn", 0.0903, 0.2844, 0.8826], ["O", 0.0758, 0.1771, 0.8061], ["Sn", 0.4227, 0.5759, 0.7857], ["O", 0.6514, 0.8385, 0.9607], ["O", 0.3644, 0.2553, 0.8493], ["O", 0.3156, 0.9912, 0.8516], ["O", 0.1318, 0.3243, 0.9623], ["O", 0.0404, 0.0117, 0.639], ["O", 0.8243, 0.1506, 0.9611], ["O", 0.8371, 0.1428, 0.6365], ["O", 0.9142, 0.3336, 0.7977], ["O", 0.9486, 0.1654, 0.9133], ["O", 0.9741, 0.3679, 0.8651], ["O", 0.4978, 0.9803, 0.6364], ["O", 0.9606, 0.981, 0.9602], ["O", 0.7362, 0.3492, 0.7277], ["Sn", 0.7898, 0.7209, 0.7735], ["O", 0.4231, 0.7132, 0.815], ["Sn", 0.0932, 0.7937, 0.7115], ["O", 0.484, 0.2725, 0.7414], ["O", 0.2426, 0.4252, 0.8588], ["O", 0.1743, 0.6672, 0.848], ["Sn", 0.3019, 0.2231, 0.7589], ["O", 0.4948, 0.8708, 0.859], ["Dy", 0.3306, 0.3567, 0.664], ["O", 0.2722, 0.8933, 0.6845], ["O", 0.717, 0.1945, 0.9045], ["Sn", 0.96, 0.9893, 0.8295], ["O", 0.0228, 0.5119, 0.6385], ["O", 0.2369, 0.355, 0.7496], ["O", 0.1641, 0.9657, 0.9118], ["O", 0.2393, 0.868, 0.7425], ["O", 0.6797, 0.8146, 0.6372], ["O", 0.405, 0.3763, 0.7944], ["Sn", 0.9725, 0.3254, 0.9401], ["Sn", 0.7998, 0.9862, 0.9333], ["O", 0.0617, 0.9393, 0.6929], ["Sn", 0.2002, 0.0066, 0.6592], ["O", 0.3063, 0.7676, 0.9144], ["O", 0.3478, 0.1951, 0.6902], ["O", 0.7114, 0.3244, 0.6363], ["Dy", 0.9923, 0.5491, 0.8165], ["Sn", 0.5652, 0.0417, 0.8832], ["O", 0.9604, 0.4731, 0.964], ["O", 0.2571, 0.6701, 0.7001], ["O", 0.6323, 0.1993, 0.8525], ["O", 0.0085, 0.6418, 0.6831], ["Sn", 0.1985, 0.6967, 0.6598], ["Dy", 0.1121, 0.6013, 0.89], ["O", 0.9555, 0.8812, 0.7943], ["O", 0.2871, 0.0881, 0.79], ["O", 0.2188, 0.4613, 0.8001], ["Sn", 0.8449, 0.4764, 0.6611], ["O", 0.6296, 0.5599, 0.7503], ["Sn", 0.6801, 0.6524, 0.6567], ["O", 0.4506, 0.9422, 0.9603], ["Sn", 0.2519, 0.3223, 0.8263], ["Dy", 0.4651, 0.1715, 0.8208], ["O", 0.9044, 0.1654, 0.7501], ["Sn", 0.1332, 0.9031, 0.7738], ["Sn", 0.2664, 0.1081, 0.8799], ["O", 0.1536, 0.4414, 0.9141], ["O", 0.3809, 0.3493, 0.9708], ["Sn", 0.5869, 0.6906, 0.7204], ["O", 0.6276, 0.6819, 0.8012], ["O", 0.3354, 0.1784, 0.6365], ["O", 0.426, 0.0854, 0.9036], ["O", 0.836, 0.8448, 0.9117], ["O", 0.8292, 0.6354, 0.637], ["O", 0.6131, 0.9215, 0.9119], ["O", 0.1509, 0.3228, 0.6366], ["Sn", 0.0576, 0.3294, 0.7724], ["O", 0.5085, 0.5078, 0.6373], ["O", 0.4268, 0.5202, 0.7004], ["Sn", 0.8075, 0.6737, 0.8775], ["O", 0.4883, 0.9901, 0.8073], ["O", 0.9628, 0.6862, 0.9091], ["O", 0.7489, 0.7405, 0.694], ["O", 0.9643, 0.7788, 0.7447], ["O", 0.3287, 0.6595, 0.6386], ["O", 0.6377, 0.269, 0.7913], ["Sn", 0.6035, 0.7875, 0.8371], ["Sn", 0.6751, 0.4078, 0.7621], ["O", 0.8535, 0.0928, 0.6927], ["O", 0.1513, 0.8588, 0.961], ["O", 0.1656, 0.8316, 0.6352], ["O", 0.2455, 0.2545, 0.9063], ["O", 0.47, 0.5819, 0.9213], ["O", 0.1567, 0.7736, 0.8005], ["O", 0.0871, 0.1161, 0.8616], ["O", 0.8257, 0.565, 0.7865], ["O", 0.6571, 0.3635, 0.9619], ["O", 0.8838, 0.3407, 0.6856], ["Dy", 0.6485, 0.9743, 0.6609], ["O", 0.4204, 0.6565, 0.7478], ["Sn", 0.987, 0.2615, 0.6635], ["Sn", 0.7858, 0.3534, 0.8769], ["Sn", 0.3083, 0.4106, 0.936], ["O", 0.9394, 0.8301, 0.8526], ["O", 0.7703, 0.9754, 0.8251], ["O", 0.8505, 0.6735, 0.9611], ["Sn", 0.3117, 0.9347, 0.9322], ["Dy", 0.7074, 0.1123, 0.7905], ["O", 0.1467, 0.3335, 0.6916], ["Dy", 0.9294, 0.9818, 0.722], ["O", 0.8664, 0.5385, 0.855], ["O", 0.6263, 0.0543, 0.7474], ["O", 0.636, 0.6764, 0.8648], ["O", 0.1229, 0.0566, 0.748]]}, "structure_after_r2scan": {"lattice_angstrom": [[9.567, 5.524, 0.0], [-9.567, 5.524, 0.0], [0.0, 0.0, 46.938]], "sites_fractional": [["Ga", 0.0032, 0.4976, 0.5972], ["Ga", 0.1678, 0.8325, 0.5953], ["Ga", 0.0031, 1.0, 0.5984], ["Ga", 0.1645, 0.3277, 0.5968], ["Ga", 0.334, 0.662, 0.5989], ["Ga", 0.3352, 0.1691, 0.5979], ["Ga", 0.505, 0.5011, 0.5971], ["Ga", 0.6691, 0.831, 0.5966], ["Ga", 0.4983, 0.993, 0.5999], ["Ga", 0.6721, 0.3339, 0.601], ["Ga", 0.8388, 0.6654, 0.5959], ["Ga", 0.8358, 0.1663, 0.5973], ["N", 0.1692, 0.665, 0.584], ["N", 0.338, 0.0019, 0.5846], ["N", 0.1683, 0.1651, 0.5831], ["N", 0.3347, 0.4967, 0.5846], ["N", 0.5001, 0.829, 0.5843], ["N", 0.5052, 0.3337, 0.5851], ["N", 0.671, 0.6657, 0.5835], ["N", 0.8358, 0.9993, 0.5841], ["N", 0.6645, 0.1627, 0.5858], ["N", 0.8367, 0.4977, 0.5839], ["N", 0.0018, 0.8329, 0.5832], ["N", 0.0009, 0.3317, 0.5833], ["Ga", 0.167, 0.6661, 0.5425], ["Ga", 0.3351, 0.0012, 0.5428], ["Ga", 0.1668, 0.1663, 0.5423], ["Ga", 0.3334, 0.4998, 0.5428], ["Ga", 0.4997, 0.833, 0.5428], ["Ga", 0.5013, 0.3333, 0.5432], ["Ga", 0.6673, 0.6667, 0.5421], ["Ga", 0.8342, 0.0003, 0.5427], ["Ga", 0.6657, 0.1662, 0.5436], ["Ga", 0.8334, 0.499, 0.5426], ["Ga", 0.0, 0.8337, 0.5421], ["Ga", 0.0001, 0.3331, 0.5422], ["N", 0.0, 0.5, 0.5288], ["N", 0.1667, 0.8333, 0.5288], ["N", 0.0, 0.0, 0.5288], ["N", 0.1667, 0.3333, 0.5288], ["N", 0.3333, 0.6667, 0.5288], ["N", 0.3333, 0.1667, 0.5288], ["N", 0.5, 0.5, 0.5288], ["N", 0.6667, 0.8333, 0.5288], ["N", 0.5, 0.0, 0.5288], ["N", 0.6667, 0.3333, 0.5288], ["N", 0.8333, 0.6667, 0.5288], ["N", 0.8333, 0.1667, 0.5288], ["Ga", 0.0, 0.5, 0.4871], ["Ga", 0.1667, 0.8333, 0.4871], ["Ga", 0.0, 0.0, 0.4871], ["Ga", 0.1667, 0.3333, 0.4871], ["Ga", 0.3333, 0.6667, 0.4871], ["Ga", 0.3333, 0.1667, 0.4871], ["Ga", 0.5, 0.5, 0.4871], ["Ga", 0.6667, 0.8333, 0.4871], ["Ga", 0.5, 0.0, 0.4871], ["Ga", 0.6667, 0.3333, 0.4871], ["Ga", 0.8333, 0.6667, 0.4871], ["Ga", 0.8333, 0.1667, 0.4871], ["N", 0.1667, 0.6667, 0.4735], ["N", 0.3333, 1.0, 0.4735], ["N", 0.1667, 0.1667, 0.4735], ["N", 0.3333, 0.5, 0.4735], ["N", 0.5, 0.8333, 0.4735], ["N", 0.5, 0.3333, 0.4735], ["N", 0.6667, 0.6667, 0.4735], ["N", 0.8333, 1.0, 0.4735], ["N", 0.6667, 0.1667, 0.4735], ["N", 0.8333, 0.5, 0.4735], ["N", 0.0, 0.8333, 0.4735], ["N", 1.0, 0.3333, 0.4735], ["Ga", 0.1667, 0.6667, 0.4318], ["Ga", 0.3333, 1.0, 0.4318], ["Ga", 0.1667, 0.1667, 0.4318], ["Ga", 0.3333, 0.5, 0.4318], ["Ga", 0.5, 0.8333, 0.4318], ["Ga", 0.5, 0.3333, 0.4318], ["Ga", 0.6667, 0.6667, 0.4318], ["Ga", 0.8333, 1.0, 0.4318], ["Ga", 0.6667, 0.1667, 0.4318], ["Ga", 0.8333, 0.5, 0.4318], ["Ga", 0.0, 0.8333, 0.4318], ["Ga", 1.0, 0.3333, 0.4318], ["N", 0.0, 0.5, 0.4181], ["N", 0.1667, 0.8333, 0.4181], ["N", 0.0, 0.0, 0.4181], ["N", 0.1667, 0.3333, 0.4181], ["N", 0.3333, 0.6667, 0.4181], ["N", 0.3333, 0.1667, 0.4181], ["N", 0.5, 0.5, 0.4181], ["N", 0.6667, 0.8333, 0.4181], ["N", 0.5, 0.0, 0.4181], ["N", 0.6667, 0.3333, 0.4181], ["N", 0.8333, 0.6667, 0.4181], ["N", 0.8333, 0.1667, 0.4181], ["Ga", 0.0, 0.5, 0.3764], ["Ga", 0.1667, 0.8333, 0.3764], ["Ga", 0.0, 0.0, 0.3764], ["Ga", 0.1667, 0.3333, 0.3764], ["Ga", 0.3333, 0.6667, 0.3764], ["Ga", 0.3333, 0.1667, 0.3764], ["Ga", 0.5, 0.5, 0.3764], ["Ga", 0.6667, 0.8333, 0.3764], ["Ga", 0.5, 0.0, 0.3764], ["Ga", 0.6667, 0.3333, 0.3764], ["Ga", 0.8333, 0.6667, 0.3764], ["Ga", 0.8333, 0.1667, 0.3764], ["N", 0.1667, 0.6667, 0.3628], ["N", 0.3333, 1.0, 0.3628], ["N", 0.1667, 0.1667, 0.3628], ["N", 0.3333, 0.5, 0.3628], ["N", 0.5, 0.8333, 0.3628], ["N", 0.5, 0.3333, 0.3628], ["N", 0.6667, 0.6667, 0.3628], ["N", 0.8333, 1.0, 0.3628], ["N", 0.6667, 0.1667, 0.3628], ["N", 0.8333, 0.5, 0.3628], ["N", 0.0, 0.8333, 0.3628], ["N", 1.0, 0.3333, 0.3628], ["H", 0.3333, 1.0, 0.3411], ["H", 0.1667, 0.1667, 0.3411], ["H", 0.3333, 0.5, 0.3411], ["H", 0.5, 0.8333, 0.3411], ["H", 0.6667, 0.6667, 0.3411], ["H", 0.6667, 0.1667, 0.3411], ["H", 0.8333, 0.5, 0.3411], ["H", 0.0, 0.8333, 0.3411], ["H", 1.0, 0.3333, 0.3411], ["Ga", 0.9944, 0.4988, 0.0024], ["Ga", 0.1628, 0.8358, 0.9997], ["Ga", 0.9934, 0.9999, 0.9993], ["Ga", 0.1642, 0.3372, 0.9999], ["Ga", 0.3316, 0.6643, 0.0003], ["Ga", 0.3345, 0.1758, 0.0049], ["Ga", 0.4886, 0.4909, 0.9988], ["Ga", 0.6621, 0.8336, 0.9993], ["Ga", 0.4961, 0.9978, 0.9985], ["Ga", 0.6667, 0.3373, 0.9994], ["Ga", 0.8315, 0.6676, 0.9995], ["Ga", 0.83, 0.166, 0.0002], ["N", 0.165, 0.6698, 0.0128], ["N", 0.3314, 0.0036, 0.0128], ["N", 0.1623, 0.1668, 0.0127], ["N", 0.3289, 0.4988, 0.015], ["N", 0.4971, 0.8342, 0.0137], ["N", 0.5019, 0.3347, 0.0154], ["N", 0.6602, 0.6632, 0.0113], ["N", 0.829, 0.9989, 0.0138], ["N", 0.662, 0.1659, 0.0124], ["N", 0.8297, 0.5036, 0.0148], ["N", 0.9968, 0.8354, 0.0134], ["N", 0.9957, 0.3315, 0.0147], ["Ga", 0.167, 0.6671, 0.055], ["Ga", 0.3337, 0.9998, 0.0553], ["Ga", 0.1648, 0.1668, 0.0554], ["Ga", 0.333, 0.4999, 0.0556], ["Ga", 0.4999, 0.8335, 0.055], ["Ga", 0.5018, 0.3349, 0.0562], ["Ga", 0.6654, 0.6659, 0.0542], ["Ga", 0.8324, 0.9998, 0.0552], ["Ga", 0.6659, 0.1666, 0.0545], ["Ga", 0.8324, 0.5006, 0.0557], ["Ga", 0.9992, 0.8333, 0.055], ["Ga", 0.9995, 0.3327, 0.0556], ["N", 0.0, 0.5, 0.069], ["N", 0.1667, 0.8333, 0.069], ["N", 0.0, 0.0, 0.069], ["N", 0.1667, 0.3333, 0.069], ["N", 0.3333, 0.6667, 0.069], ["N", 0.3333, 0.1667, 0.069], ["N", 0.5, 0.5, 0.069], ["N", 0.6667, 0.8333, 0.069], ["N", 0.5, 0.0, 0.069], ["N", 0.6667, 0.3333, 0.069], ["N", 0.8333, 0.6667, 0.069], ["N", 0.8333, 0.1667, 0.069], ["Ga", 0.0, 0.5, 0.1107], ["Ga", 0.1667, 0.8333, 0.1107], ["Ga", 0.0, 0.0, 0.1107], ["Ga", 0.1667, 0.3333, 0.1107], ["Ga", 0.3333, 0.6667, 0.1107], ["Ga", 0.3333, 0.1667, 0.1107], ["Ga", 0.5, 0.5, 0.1107], ["Ga", 0.6667, 0.8333, 0.1107], ["Ga", 0.5, 0.0, 0.1107], ["Ga", 0.6667, 0.3333, 0.1107], ["Ga", 0.8333, 0.6667, 0.1107], ["Ga", 0.8333, 0.1667, 0.1107], ["N", 0.1667, 0.6667, 0.1243], ["N", 0.3333, 1.0, 0.1243], ["N", 0.1667, 0.1667, 0.1243], ["N", 0.3333, 0.5, 0.1243], ["N", 0.5, 0.8333, 0.1243], ["N", 0.5, 0.3333, 0.1243], ["N", 0.6667, 0.6667, 0.1243], ["N", 0.8333, 1.0, 0.1243], ["N", 0.6667, 0.1667, 0.1243], ["N", 0.8333, 0.5, 0.1243], ["N", 0.0, 0.8333, 0.1243], ["N", 1.0, 0.3333, 0.1243], ["Ga", 0.1667, 0.6667, 0.166], ["Ga", 0.3333, 1.0, 0.166], ["Ga", 0.1667, 0.1667, 0.166], ["Ga", 0.3333, 0.5, 0.166], ["Ga", 0.5, 0.8333, 0.166], ["Ga", 0.5, 0.3333, 0.166], ["Ga", 0.6667, 0.6667, 0.166], ["Ga", 0.8333, 1.0, 0.166], ["Ga", 0.6667, 0.1667, 0.166], ["Ga", 0.8333, 0.5, 0.166], ["Ga", 0.0, 0.8333, 0.166], ["Ga", 1.0, 0.3333, 0.166], ["N", 0.0, 0.5, 0.1796], ["N", 0.1667, 0.8333, 0.1796], ["N", 0.0, 0.0, 0.1796], ["N", 0.1667, 0.3333, 0.1796], ["N", 0.3333, 0.6667, 0.1796], ["N", 0.3333, 0.1667, 0.1796], ["N", 0.5, 0.5, 0.1796], ["N", 0.6667, 0.8333, 0.1796], ["N", 0.5, 0.0, 0.1796], ["N", 0.6667, 0.3333, 0.1796], ["N", 0.8333, 0.6667, 0.1796], ["N", 0.8333, 0.1667, 0.1796], ["Ga", 0.0, 0.5, 0.2213], ["Ga", 0.1667, 0.8333, 0.2213], ["Ga", 0.0, 0.0, 0.2213], ["Ga", 0.1667, 0.3333, 0.2213], ["Ga", 0.3333, 0.6667, 0.2213], ["Ga", 0.3333, 0.1667, 0.2213], ["Ga", 0.5, 0.5, 0.2213], ["Ga", 0.6667, 0.8333, 0.2213], ["Ga", 0.5, 0.0, 0.2213], ["Ga", 0.6667, 0.3333, 0.2213], ["Ga", 0.8333, 0.6667, 0.2213], ["Ga", 0.8333, 0.1667, 0.2213], ["N", 0.1667, 0.6667, 0.235], ["N", 0.3333, 1.0, 0.235], ["N", 0.1667, 0.1667, 0.235], ["N", 0.3333, 0.5, 0.235], ["N", 0.5, 0.8333, 0.235], ["N", 0.5, 0.3333, 0.235], ["N", 0.6667, 0.6667, 0.235], ["N", 0.8333, 1.0, 0.235], ["N", 0.6667, 0.1667, 0.235], ["N", 0.8333, 0.5, 0.235], ["N", 0.0, 0.8333, 0.235], ["N", 1.0, 0.3333, 0.235], ["H", 0.3333, 1.0, 0.2567], ["H", 0.1667, 0.1667, 0.2567], ["H", 0.3333, 0.5, 0.2567], ["H", 0.5, 0.8333, 0.2567], ["H", 0.6667, 0.6667, 0.2567], ["H", 0.6667, 0.1667, 0.2567], ["H", 0.8333, 0.5, 0.2567], ["H", 0.0, 0.8333, 0.2567], ["H", 1.0, 0.3333, 0.2567], ["Sn", 0.7993, 0.2315, 0.7199], ["O", 0.7219, 0.5111, 0.8996], ["Sn", 0.7981, 0.4977, 0.938], ["O", 0.9336, 0.4717, 0.9136], ["Sn", 0.3448, 0.87, 0.8285], ["O", 0.692, 0.5102, 0.6835], ["O", 0.1147, 0.5312, 0.7441], ["Dy", 0.4642, 0.9645, 0.724], ["O", 0.3461, 0.6426, 0.9623], ["O", 0.6047, 0.1549, 0.6968], ["O", 0.7628, 0.8779, 0.7458], ["O", 0.5686, 0.879, 0.7008], ["Sn", 0.4816, 0.7848, 0.9343], ["Sn", 0.9994, 0.8561, 0.9343], ["Sn", 0.5715, 0.3177, 0.7004], ["Sn", 0.262, 0.5487, 0.7172], ["Sn", 0.1044, 0.3104, 0.8823], ["O", 0.0964, 0.2143, 0.8065], ["Sn", 0.4451, 0.6183, 0.7857], ["O", 0.6603, 0.8529, 0.9601], ["O", 0.3766, 0.2883, 0.8491], ["O", 0.3264, 0.026, 0.8512], ["O", 0.1416, 0.3433, 0.9614], ["O", 0.0159, 0.9938, 0.6367], ["O", 0.8363, 0.1621, 0.9607], ["O", 0.8426, 0.1666, 0.6366], ["O", 0.9376, 0.3808, 0.7965], ["O", 0.9557, 0.1834, 0.9119], ["O", 0.9855, 0.3909, 0.8652], ["O", 0.4882, 0.9512, 0.6395], ["O", 0.9676, 0.9873, 0.9599], ["O", 0.7572, 0.3915, 0.729], ["Sn", 0.8113, 0.7627, 0.7721], ["O", 0.4426, 0.7501, 0.8158], ["Sn", 0.1126, 0.8126, 0.7104], ["O", 0.5047, 0.311, 0.7431], ["O", 0.2519, 0.4578, 0.8583], ["O", 0.1884, 0.7023, 0.8468], ["Sn", 0.3203, 0.2656, 0.7582], ["O", 0.5173, 0.9112, 0.8588], ["Dy", 0.3365, 0.3862, 0.664], ["O", 0.2953, 0.9452, 0.6832], ["O", 0.7321, 0.2355, 0.9062], ["Sn", 0.9791, 0.0254, 0.8285], ["O", 0.0006, 0.4819, 0.6369], ["O", 0.2545, 0.3959, 0.7475], ["O", 0.1812, 0.0059, 0.9143], ["O", 0.2568, 0.9048, 0.7414], ["O", 0.6795, 0.8239, 0.636], ["O", 0.4257, 0.419, 0.794], ["Sn", 0.9796, 0.3409, 0.939], ["Sn", 0.8152, 0.0024, 0.9334], ["O", 0.0706, 0.959, 0.6928], ["Sn", 0.1802, 0.0086, 0.6566], ["O", 0.3209, 0.7996, 0.9131], ["O", 0.3776, 0.2591, 0.6925], ["O", 0.697, 0.3528, 0.6393], ["Dy", 0.0077, 0.5942, 0.8152], ["Sn", 0.5872, 0.077, 0.8846], ["O", 0.9517, 0.4707, 0.9647], ["O", 0.2779, 0.7238, 0.7], ["O", 0.6518, 0.2284, 0.8527], ["O", 0.0171, 0.6682, 0.682], ["Sn", 0.3018, 0.7927, 0.6585], ["Dy", 0.1311, 0.6309, 0.8892], ["O", 0.976, 0.9268, 0.792], ["O", 0.3077, 0.1292, 0.7888], ["O", 0.2404, 0.5011, 0.7991], ["Sn", 0.8585, 0.5079, 0.661], ["O", 0.6501, 0.6007, 0.7491], ["Sn", 0.6866, 0.6668, 0.657], ["O", 0.4609, 0.9592, 0.9596], ["Sn", 0.2714, 0.3625, 0.8257], ["Dy", 0.4802, 0.2066, 0.821], ["O", 0.9312, 0.2125, 0.7493], ["Sn", 0.1533, 0.9438, 0.7723], ["Sn", 0.2808, 0.1412, 0.8804], ["O", 0.1608, 0.4639, 0.914], ["O", 0.4132, 0.3973, 0.9656], ["Sn", 0.6027, 0.7326, 0.7201], ["O", 0.6502, 0.727, 0.8], ["O", 0.3239, 0.1824, 0.6372], ["O", 0.4408, 0.1121, 0.9036], ["O", 0.8508, 0.8639, 0.9107], ["O", 0.8377, 0.6565, 0.6359], ["O", 0.6332, 0.9534, 0.9119], ["O", 0.1497, 0.3164, 0.636], ["Sn", 0.0804, 0.378, 0.771], ["O", 0.5163, 0.5209, 0.6369], ["O", 0.4435, 0.5697, 0.6985], ["Sn", 0.8281, 0.7067, 0.8766], ["O", 0.5031, 0.027, 0.8068], ["O", 0.9957, 0.7289, 0.9033], ["O", 0.753, 0.7923, 0.6903], ["O", 0.9848, 0.8148, 0.7437], ["O", 0.315, 0.6461, 0.638], ["O", 0.6601, 0.3128, 0.7932], ["Sn", 0.6247, 0.8249, 0.8375], ["Sn", 0.6924, 0.4473, 0.7632], ["O", 0.87, 0.128, 0.693], ["O", 0.1604, 0.8674, 0.9604], ["O", 0.1782, 0.8431, 0.6347], ["O", 0.2633, 0.2902, 0.9053], ["O", 0.4704, 0.6193, 0.916], ["O", 0.1768, 0.8161, 0.7996], ["O", 0.0979, 0.139, 0.8625], ["O", 0.8449, 0.6073, 0.786], ["O", 0.6524, 0.3561, 0.9615], ["O", 0.8869, 0.3698, 0.6861], ["Dy", 0.6842, 0.9899, 0.6628], ["O", 0.4404, 0.6978, 0.7481], ["Sn", 0.9988, 0.3167, 0.6602], ["Sn", 0.8048, 0.3871, 0.8764], ["Sn", 0.3233, 0.4501, 0.9352], ["O", 0.9459, 0.8539, 0.8483], ["O", 0.7896, 0.0136, 0.8254], ["O", 0.8589, 0.6786, 0.9594], ["Sn", 0.3234, 0.9623, 0.9321], ["Dy", 0.732, 0.1591, 0.7925], ["O", 0.1609, 0.3921, 0.6886], ["Dy", 0.9526, 0.0216, 0.7211], ["O", 0.8772, 0.5669, 0.8535], ["O", 0.654, 0.1014, 0.7495], ["O", 0.6546, 0.7053, 0.8633], ["O", 0.1467, 0.0983, 0.7461]]}, "definitions": "The barrier for holes is the channel's valence edge less the insulator's, and that for electrons is the insulator's conduction edge less the channel's. By our own rule, the glass's valence edge passes over one filled level for every 20 anions, which in oxides usually puts it 0.2 to 0.7 eV under the highest, and with nitrogen can put it further. Its conduction edge passes over up to as many empty levels that are spread over fewer than ten atoms.", "run_times": ["r²SCAN and HSE06 on the channel's crystal in our DFT code (4 atoms): 11 s on 16 vCPUs (Intel Xeon).", "melt, quench and vibrations of the glass with PET-MAD, 6 runs (116 atoms): 2,142 to 3,039 s each on 4 vCPUs (AMD EPYC).", "r²SCAN relaxation of the glass in our DFT code, 6 runs (116 atoms): 229 to 1,131 s each on 16 vCPUs (AMD EPYC, Intel Xeon).", "levels of the glass in our DFT code, once with HSE06 and twice with dielectric-dependent PBE0, 6 runs (116 atoms): 370 to 496 s each on 16 vCPUs (AMD EPYC).", "melt and quench of the insulator on the channel with PET-MAD, 10 runs (293 atoms): 762 to 4,343 s each on 16 vCPUs (AMD EPYC, Intel Xeon).", "r²SCAN relaxation of the stack in our DFT code, 10 runs (383 atoms): 339 to 1,789 s each on 16 vCPUs (AMD EPYC, Intel Xeon)."]}